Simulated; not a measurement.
{"formula": "Mo3S3Br", "space_group": "R-3", "property": "band gap", "method": {"name": "HSE06, without phonons or spin–orbit coupling", "program": "dft", "known_error": "In our tests HSE06 closed several narrow gaps, of up to 0.3 eV, and an optical one of 0.75 eV. A zero can also be false where the real crystal has a lower symmetry."}, "notes": ["The calculation keeps the crystal's symmetry, so it could miss a gap that needs orbitals or charges to order, or atoms to pair."], "structure": {"cell": {"a": 9.606, "c": 10.452}, "sites": [["Mo", "18f", 0.0127, 0.1689, 0.3942], ["S", "18f", 0.0271, 0.3892, 0.2574], ["Br", "6c", 0, 0, 0.1901]], "relaxed_in": "r²SCAN", "starting_structure": "a measured one from the Crystallography Open Database"}, "values": {"band_gap_eV": 0.0}, "measured": ["Measured: band gap 0 eV (PbMo6S8 type, a metal, no gap)."], "ground_state": {"method": "r²SCAN", "program": "dft", "energy_above_hull_meV_per_atom": 11, "band_gap_eV": 0.0, "magnetic_order": "none"}, "run_times": {"this_property": ["HSE06 single point with band energies (14 atoms, 54 k-points, bands at 5 k-points): 5.2 min on 16 vCPUs (Intel Xeon).", "HSE06 single point (14 atoms, 54 k-points): 27 s on 16 vCPUs (AMD EPYC).", "Together these used 90 vCPU-minutes."]}}